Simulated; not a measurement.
{"formula": "ScInSe2", "space_group": "R-3m", "property": "refractive index and optical absorption", "method": {"name": "r²SCAN+rVV10 by independent particles, moved to HSE06's gap, without excitons, local fields, phonons or spin–orbit coupling", "program": "dft", "known_error": "In our tests on 54 crystals with direct gaps over 1.2 eV, it missed the refractive index measured below the gap by 3% on average, while Abbe numbers were about a quarter too high, and absorption near the edge was often only half the measured."}, "notes": ["Coordinates of k are in the reciprocal axes of the conventional cell."], "caution": "Some of these results are doubtful; see the notes after them.", "structure": {"cell": {"a": 3.896, "c": 22.827}, "sites": [["Sc", "3a", 0, 0, 0], ["In", "3b", 0, 0, 0.5], ["Se", "6c", 0, 0, 0.2665]], "relaxed_in": "r²SCAN+rVV10", "starting_structure": "a calculated one, made by putting other elements into a structure from the Materials Project or the Crystallography Open Database and relaxing it with the learned potential PET-OMat"}, "values": {"refractive_index_at_long_wavelengths": 3.13, "electronic_permittivity": 9.77, "refractive_index_at_589_nm": 3.79, "refractive_index_at_589_nm_by_polarisation": {"across c": 3.59, "along c": 4.17}, "birefringence_at_long_wavelengths": 0.265, "birefringence_at_589_nm": 0.582, "abbe_number": null, "onset_of_direct_absorption_at_1_per_μm_eV": 1.92, "onset_above_band_gap_eV": 1.44, "onset_of_direct_absorption_at_10_per_μm_eV": 2.38, "direct_absorption_at_589_nm_per_μm": 1.9, "efficiency_of_an_ideal_solar_cell_0.5_μm_thick_by_direct_absorption_percent": 3.1}, "ground_state": {"method": "r²SCAN+rVV10", "program": "dft", "energy_above_hull_meV_per_atom": 36, "magnetic_order": "none"}, "notes_on_the_results": {"notes": ["Every transition is moved up by 0.58 eV, which makes the least direct gap 1.45 eV, as in HSE06. The band gap in HSE06 is 0.48 eV, and without phonons nothing is absorbed between the two.", "The transition across r²SCAN+rVV10's least direct gap, at the zone-boundary point k = (0, 0, 1.5), is weak: its Kane energy 2|p|²/m is 0.04 eV, as a mean over polarisations (0.06 across c and 0.00 along c). That is summed over the 2 transitions within about 0.03 eV of the lowest. The first transition at that point whose mean Kane energy is 1 eV or more lies 1.57 eV higher.", "Direct absorption that is under 1 per μm, but can still matter in a thick piece, begins at the least direct gap of 1.45 eV.", "Some polarisation reaches 1 per μm at 1.82 eV, and at 2.12 eV all of them do, a spread of 0.31 eV. By axis, it is first reached at 2.12 eV across c and 1.82 eV along c.", "Up to 8 eV, the mean ε₂, smoothed, has peaks of 18 at 3.7 eV and 19 at 4.7 eV.", "Light of 589 nm lies above the direct gap, so the index there is the real part of a complex one, which we haven't tested and which can change fast with the wavelength. The mean index rises by 0.3106 from 656 to 486 nm, for an Abbe number of 9.0, which doesn't count, since the crystal absorbs at or near those wavelengths.", "Sunlight (AM1.5G) offers 66.8 mA/cm² above the band gap of 0.48 eV, of which a film 500 nm thick on a mirror, with no reflection at its front, absorbs 17.7 by direct transitions. With only the radiative loss of a perfect absorber with that gap, a film's efficiency would be 3.1%. With so indirect a gap a real film also absorbs with a phonon's help, as silicon does, and could be far more efficient.", "The onsets share the error of HSE06's gap. In our tests on 27 semiconductors to which it gave under 1 eV, HSE06 missed the measured gap by 0.2 eV on average.", "The remaining notes are on the crystal's structure and ground state.", "In r²SCAN+rVV10, a gap as narrow as this crystal's is often half the real one, or less."]}, "run_times": {"this_property": ["HSE06 single point with band energies (4 atoms, 196 k-points, bands at 3 k-points): 12 s on 16 vCPUs (AMD EPYC).", "r²SCAN+rVV10 single point with independent-particle optics, 2 runs (4 atoms, 432 k-points): 9 s (1 k-point for the optics, 12 empty bands) and 2.9 min (24 empty bands) on 4 vCPUs (AMD EPYC).", "Together these used 15 vCPU-minutes."]}}